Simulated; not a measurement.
{"formula": "Mg8RuSn2", "space_group": "Immm", "property": "electric field gradients and quadrupole couplings", "method": {"name": "r²SCAN", "program": "dft", "known_error": "In our tests on 74 crystals, 83 quadrupole couplings of various elements lay typically 10% from the measured ones, and within 25% four times in five, though small ones can be far off."}, "notes": ["The gradients are for atoms at rest. Vzz is the tensor's principal value of largest size. A coupling is the size of eQVzz/h, for the isotope's tabulated quadrupole moment Q (Stone, IAEA, INDC(NDS)-0833, 2021). A site's number counts its element's sites in the structure's order.", "Spin–orbit coupling is left out, which can move the gradients at and beside Sn. In our tests it moved some heavy elements' by next to nothing, and Bi's in Bi₂Se₃ by over half."], "caution": "Some of these results are doubtful; see the notes after them.", "values": {"sites": {"Mg1": {"Vzz_1e21_V_per_m2": -1.58, "asymmetry": 0.03, "Vzz_axis": "along a", "isotope": "25Mg", "quadrupole_coupling_size_MHz": 7.6, "highest_NQR_line_MHz": 2.28}, "Mg2": {"Vzz_1e21_V_per_m2": 1.36, "asymmetry": 0.04, "Vzz_axis": "along b", "isotope": "25Mg", "quadrupole_coupling_size_MHz": 6.53, "highest_NQR_line_MHz": 1.96}, "Mg3": {"Vzz_1e21_V_per_m2": -1.48, "asymmetry": 0.97, "isotope": "25Mg", "quadrupole_coupling_size_MHz": 7.12, "highest_NQR_line_MHz": 1.89}, "Ru": {"Vzz_1e21_V_per_m2": -6.41, "asymmetry": 0.66, "isotope": "101Ru", "quadrupole_coupling_size_MHz": 71.3, "highest_NQR_line_MHz": 20.0}, "Sn": {"Vzz_1e21_V_per_m2": -7.27, "asymmetry": 0.2}}}, "structure": {"cell": {"a": 4.637, "b": 7.127, "c": 14.142}, "sites": [["Mg", "4g", 0, 0.2313, 0], ["Mg", "4i", 0, 0, 0.1689], ["Mg", "8l", 0, 0.2405, 0.3653], ["Ru", "2b", 0, 0.5, 0.5], ["Sn", "4j", 0.5, 0, 0.3189]], "relaxed_in": "r²SCAN", "starting_structure": "a calculated one from the Alexandria database"}, "ground_state": {"method": "r²SCAN", "program": "dft", "energy_above_hull_meV_per_atom": 64, "magnetic_order": "none"}, "notes_on_the_results": {"notes": ["At Ru and Sn, a coarser mesh of k-points may change the gradient by up to a quarter, or by 0.04 × 10²¹ V/m² where it is small.", "Where the asymmetry is near 1, Vzz's sign and axis say little.", "The remaining notes are on the crystal's structure and ground state.", "The crystal's relaxation began in space group C2/m with 11 atoms in the primitive cell, and ended within 0.03 Å of the higher symmetry of space group Immm."]}, "run_times": {"this_property": ["r²SCAN single point with electric field gradients, 2 runs (11 atoms): 11 s (384 k-points) and 16 s (800 k-points) on 16 vCPUs (AMD EPYC)."]}}